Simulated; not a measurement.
{"formula": "TaCuGaAl", "space_group": "Pmmm", "property": "relaxed structure and formation energy", "method": {"name": "r²SCAN", "program": "dft", "known_error": "On alloys and other crystals with few anions or none in our tests, it missed measured formation enthalpies by 0.05 eV per atom and volumes by 1.5% on average. Its competing phases and elements may have used any of our builds. Put on one zero, their energies agreed within 0.13 meV per atom in nine of ten, but about one magnetic run in fifty ended in another state."}, "notes": ["A learned potential took the relaxation's first steps, and DFT finished it. No distortion of lower symmetry was looked for, except any that an order of spins or orbitals brings, so the crystal may be unstable against one.", "The values with spin–orbit coupling rest on a further run, with no atom moved. All the others leave it out.", "The hull is built from a list of measured and predicted phases of these elements, in the same method. Most of those were relaxed by a learned potential and then loosely by DFT, which in a few left the potential's cell as it was.", "In our tests the cohesive energies of 22 transition metals missed by 0.4 eV per atom on average, and a compound carries its elements' errors in proportion.", "The states at the Fermi level are averaged over about 0.1 eV.", "The formation energy is relative to bcc Ta, fcc Cu, α-Ga and fcc Al.", "Our list of phases has no other structure of this formula, so none was compared."], "structure": {"cell": {"a": 3.79, "b": 3.887, "c": 3.958}, "sites": [["Ta", "1a", 0, 0, 0], ["Cu", "1g", 0, 0.5, 0.5], ["Ga", "1f", 0.5, 0.5, 0], ["Al", "1d", 0.5, 0, 0.5]], "relaxed_in": "r²SCAN", "before_relaxation": {"source": "a calculated one from the Alexandria database", "space_group": "Pmmm", "cell": {"a": 3.822, "b": 3.927, "c": 3.986}, "sites": [["Ta", "1a", 0, 0, 0], ["Cu", "1g", 0, 0.5, 0.5], ["Ga", "1f", 0.5, 0.5, 0], ["Al", "1d", 0.5, 0, 0.5]]}}, "values": {"formation_energy_eV_per_atom": -0.252, "energy_above_hull_meV_per_atom": 62, "cohesive_energy_eV_per_atom": 4.82, "band_gap_eV": 0.0, "states_at_fermi_level_per_eV_per_atom": 0.23, "unenhanced_sommerfeld_coefficient_mJ_per_K2_per_mol_of_atoms": 0.53, "density_g_per_cm3": 9.72, "volume_Å3_per_atom": 14.58, "magnetic_order": "none", "formation_energy_with_spin_orbit_eV_per_atom": -0.248, "band_gap_with_spin_orbit_eV": 0.0, "states_at_fermi_level_with_spin_orbit_per_eV_per_atom": 0.23, "dimensions_of_bonding": 3, "is_polar": false, "nearest_neighbours_Å": {"Cu–Al": 2.71, "Ta–Ga": 2.71}, "neighbours": {"Ta": "4 Ga at 2.71 Å, 4 Al at 2.74 Å and 4 Cu at 2.77 Å [cuboctahedron]", "Cu": "4 Al at 2.71 Å, 4 Ga at 2.74 Å and 4 Ta at 2.77 Å [cuboctahedron]", "Ga": "4 Ta at 2.71 Å, 4 Cu at 2.74 Å and 4 Al at 2.77 Å [cuboctahedron]", "Al": "4 Cu at 2.71 Å, 4 Ta at 2.74 Å and 4 Ga at 2.77 Å [cuboctahedron]"}, "shortest_distances_of_other_pairs_Å": {"Ta–Ta": 3.79, "Cu–Cu": 3.79, "Ga–Ga": 3.79, "Al–Al": 3.79}, "lowest_mixture_of_other_formulas": [{"formula": "Ta2CuGa3", "space_group": "P6_3/mmc", "share_of_atoms": 0.339, "formation_energy_eV_per_atom": -0.283, "structure_is_from": "Alexandria"}, {"formula": "Ta2CuAl3", "space_group": "P6_3/mmc", "share_of_atoms": 0.29, "formation_energy_eV_per_atom": -0.424, "structure_is_from": "Alexandria"}, {"formula": "Cu9Al4", "space_group": "P-43m", "share_of_atoms": 0.21, "formation_energy_eV_per_atom": -0.23, "structure_is_from": "the Materials Project"}, {"formula": "TaGa2Al", "space_group": "I-4m2", "share_of_atoms": 0.161, "formation_energy_eV_per_atom": -0.292, "structure_is_from": "Alexandria"}], "energy_above_that_mixture_meV_per_atom": 62}, "notes_on_the_results": {"notes": ["No lower state came from starting with parallel spins."]}, "run_times": {"relaxation_and_ground_state": ["The learned potential PET-MAD, first guess at the structure, which DFT may not use (4 atoms): 11 s on 4 vCPUs (Intel Xeon).", "r²SCAN single point, 4 runs (4 atoms): from 5 s (150 k-points, spin-polarised) to 7 s (588 k-points, spin-polarised, light settings) on 4 vCPUs (AMD EPYC), summing to 25 s.", "r²SCAN relaxation (4 atoms, 640 k-points, 5 steps): 12 s on 4 vCPUs (AMD EPYC).", "r²SCAN relaxation (4 atoms, 3,456 k-points, 3 steps): 14 s on 16 vCPUs (AMD EPYC).", "r²SCAN single point with band energies (4 atoms, 686 k-points, bands at 559 k-points): 13 s on 4 vCPUs (AMD EPYC).", "r²SCAN single point with density of states (4 atoms, 2,662 k-points): 18 s on 4 vCPUs (AMD EPYC).", "r²SCAN+SOC single point with density of states (4 atoms, 2,662 k-points): 13 s on 16 vCPUs (AMD EPYC).", "Together these used 12 vCPU-minutes."]}}